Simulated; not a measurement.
{"formula": "Zn2MnSe3", "space_group": "Cc", "property": "effective masses", "method": {"name": "r²SCAN without spin–orbit coupling or phonons, as the bare bands' conductivity masses, averaged over each edge's carriers at 300 K", "program": "The DFT code and BoltzTraP2 26.3.1", "known_error": "We have no test on magnets, whose masses depend strongly on the functional."}, "notes": ["A carrier's mass is the harmonic mean over directions.", "The distance to the next band is the least at one k-point, among the states within 0.1 eV of the edge.", "The masses are averaged over magnetic domains.", "The moments are held in their order, which a real crystal may have lost at 300 K. Another order, even of nearly the same energy, can halve or double a heavy mass.", "The remaining notes are on the crystal's structure and ground state.", "r²SCAN can choose the wrong magnetic order, or give one to a crystal that really has none."], "caution": "The crystal's structure or ground state is in some doubt; see the notes after the results.", "structure": {"cell": {"a": 7.024, "b": 12.175, "c": 6.989, "beta": 109.31}, "sites": [["Zn", "4a", -0.0001, 0.0835, -0.0004], ["Zn", "4a", 0, 0.2474, 0.5], ["Mn", "4a", 0.0007, 0.4165, 0.9994], ["Se", "4a", 0.1184, 0.0822, 0.3721], ["Se", "4a", 0.1285, 0.2461, 0.8731], ["Se", "4a", 0.1297, 0.412, 0.3807]], "relaxed_in": "r²SCAN", "starting_structure": "a calculated one from the Alexandria database"}, "values": {"electron_mass_mₑ": 0.23, "electron_masses_by_direction_mₑ": {"along [101]": 0.22, "along [10−1]": 0.23, "along b": 0.24}, "electron_density_of_states_mass_mₑ": 0.22, "effective_density_of_conduction_states_at_300_K_per_cm3": 2.6e+18, "distance_to_the_next_conduction_band_of_its_spin_eV": 0.57, "hole_mass_mₑ": 1.4, "hole_masses_by_direction_mₑ": {"at 3° from a": 1.1, "along b": 1.1, "at 3° from the normal to the ab plane": 2.8}, "hole_density_of_states_mass_mₑ": 2.5, "effective_density_of_valence_states_at_300_K_per_cm3": 1e+20, "distance_to_the_next_valence_band_of_its_spin_eV": 0.01}, "ground_state": {"method": "r²SCAN", "program": "dft", "energy_above_hull_meV_per_atom": 10, "magnetic_order": "antiferromagnetic"}, "notes_on_the_results": {"notes": ["The magnetic cell is twice as large as the crystal's primitive cell. That folds the bands, so the next band can be the same one, brought from another wavevector.", "The remaining notes are on the crystal's structure and ground state.", "Without a U, the gap in r²SCAN of a compound with moments on an open d shell can be several times too narrow."]}, "run_times": {"this_property": ["r²SCAN single point with band energies, 5 runs (24 atoms, 80 k-points, spin-polarised): from 2.3 min (bands at 55 k-points) to 5.9 min (bands at 291 k-points) on 16 vCPUs (AMD EPYC), summing to 23 min.", "BoltzTraP2, band interpolation and Boltzmann transport (24 atoms, 10 bands, 582 irreducible k-points): 11 s on 4 vCPUs (AMD EPYC).", "Together these used 6.2 vCPU-hours."]}}